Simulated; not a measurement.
{"formula": "TaCoRh2", "space_group": "P4/mmm", "property": "electric field gradients and quadrupole couplings", "method": {"name": "r²SCAN", "program": "dft", "known_error": "In our tests on 74 crystals, none a known magnet or with a U, 83 quadrupole couplings lay typically 10% from the measured ones, but small ones can be far off, and in four salts with nearly degenerate d orbitals Fe's Mössbauer splittings were mostly 1.6 to 3 times too large."}, "notes": ["The gradients are for atoms at rest. Vzz is the tensor's principal value of largest size. A coupling is the size of eQVzz/h, for the isotope's tabulated quadrupole moment Q (Stone, IAEA, INDC(NDS)-0833, 2021).", "Spin–orbit coupling is left out, which can move the gradients at and beside Ta. In our tests it moved some heavy elements' by next to nothing, and Bi's in Bi₂Se₃ by over half.", "The gradients are those of the magnetic state, whose order, uneven filling of the orbitals or slight distortion can give a site a gradient or an asymmetry that the structure's symmetry forbids. Where it makes a site's atoms differ, the largest is given. An NQR line leaves out the hyperfine field of that order, which would split it.", "The remaining notes are on the crystal's structure and ground state.", "r²SCAN puts the magnetic metals Cr, Fe and Co too low in energy beside many of their compounds, so one that has been made can seem unstable, most of all where that element is among its competing phases.", "r²SCAN can give a metal moments that are too large, or that the real one lacks, and can choose the wrong order."], "caution": "Some of these results are doubtful; see the notes after them.", "values": {"sites": {"Ta": {"Vzz_1e21_V_per_m2": -1.57, "asymmetry": 0.0, "isotope": "181Ta", "quadrupole_coupling_size_MHz": 121, "highest_NQR_line_MHz": 25.9}, "Co": {"Vzz_1e21_V_per_m2": -4.23, "asymmetry": 0.0, "Vzz_axis": "along c", "isotope": "59Co", "quadrupole_coupling_size_MHz": 43.0, "highest_NQR_line_MHz": 9.21}, "Rh": {"Vzz_1e21_V_per_m2": -5.3, "asymmetry": 0.88}}}, "structure": {"cell": {"a": 3.866, "c": 3.713}, "sites": [["Ta", "1a", 0, 0, 0], ["Co", "1c", 0.5, 0.5, 0], ["Rh", "2e", 0, 0.5, 0.5]], "relaxed_in": "r²SCAN", "starting_structure": "a calculated one from the Alexandria database"}, "ground_state": {"method": "r²SCAN", "program": "dft", "energy_above_hull_meV_per_atom": 12, "magnetic_order": "ferromagnetic"}, "notes_on_the_results": {"notes": ["By Löwdin's projections, Co's d orbitals hold 7.70 electrons, and dxy + dx²−y² − (dxz + dyz)/2 − dz² is −0.12, with z along the axis of Vzz. These counts move charge from anions to cations, so they compare only between sites with like neighbours, and to about 0.03 electron. A positive imbalance makes Vzz more positive, but uneven p orbitals, which aren't counted, often outweigh it.", "At Ta and Rh, a coarser mesh of k-points may change the gradient by up to a quarter, or by 0.04 × 10²¹ V/m² where it is small.", "Where the asymmetry is near 1, Vzz's sign and axis say little."]}, "run_times": {"this_property": ["r²SCAN single point with electric field gradients, 2 runs (4 atoms, spin-polarised): 39 s (6,750 k-points) and 81 s (17,640 k-points) on 16 vCPUs (AMD EPYC).", "r²SCAN single point (4 atoms, 3,744 k-points, spin-polarised): 74 s on 4 vCPUs (AMD EPYC).", "Together these used 37 vCPU-minutes."]}}